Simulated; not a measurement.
{"formula": "Ba4LaRu3O12", "space_group": "Cm", "property": "band gap and magnetic moments under pressure", "method": {"name": "r²SCAN, from cells of slightly less and more volume with the shape and atoms relaxed, at 0 K", "program": "dft", "known_error": "In our tests of r²SCAN on nine mostly stiff crystals without moments, the gap's dE/d ln V was on average 1.0 eV from the measured one and its dE/dP 7 meV per GPa, though a soft crystal's error per GPa can be many times that, and those tests say nothing of a magnet's slopes."}, "notes": ["The remaining notes are on the crystal's structure and ground state.", "The crystal's structure is within 0.1 Å of space group C2/m.", "r²SCAN can choose the wrong magnetic order, or give one to a crystal that really has none."], "caution": "Some of these results are doubtful; see the notes after them.", "structure": {"cell": {"a": 10.336, "b": 5.917, "c": 10.476, "beta": 107.95}, "sites": [["Ba", "2a", 0, 0, 0], ["Ba", "2a", 0.1516, 0, 0.4366], ["Ba", "2a", 0.4089, 0, 0.2294], ["Ba", "2a", 0.5641, 0, 0.6689], ["La", "2a", 0.2819, 0, 0.8345], ["Ru", "2a", 0.6879, 0, 0.0814], ["Ru", "2a", 0.7809, 0, 0.333], ["Ru", "2a", 0.8761, 0, 0.5871], ["O", "2a", 0.0688, 0, 0.6703], ["O", "2a", 0.4951, 0, 0.9989], ["O", "2a", 0.6772, 0, 0.4716], ["O", "2a", 0.8869, 0, 0.1966], ["O", "4b", 0.1625, 0.2635, 0.2163], ["O", "4b", 0.217, 0.2687, 0.9659], ["O", "4b", 0.3473, 0.2685, 0.7018], ["O", "4b", 0.402, 0.2685, 0.4513]], "relaxed_in": "r²SCAN", "starting_structure": "a guess, made by putting other elements into another crystal's structure, and relaxing or resizing it with learned potentials"}, "values": {"gap_slope_with_pressure_meV_per_GPa": 2.3, "gap_slope_with_log_volume_eV": -0.24, "least_direct_gap_slope_with_log_volume_eV": -0.29, "log_moment_slope_with_log_volume": 0.62, "hydrostatic_bulk_modulus_GPa": 108}, "ground_state": {"method": "r²SCAN", "program": "dft", "energy_above_hull_meV_per_atom": 5, "band_gap_eV": 0.46, "magnetic_order": "antiferromagnetic", "kind_of_order_is_decided_in_this_method": false}, "notes_on_the_results": {"notes": ["With 2% less and more volume (steps of 0.02 in ln V), and the shape and atoms relaxed, in the same magnetic order, the pressure changes by +2.27 and −2.05 GPa, which is a bulk modulus of 108 GPa. Each 1% of volume changes a by 0.34%, b by 0.32% and c by 0.32%, and the angles too.", "The r²SCAN gap changes by +4 meV when squeezed and by −5 meV when stretched, so dE/d ln V is −0.24 eV and dE/dP is 2.3 meV per GPa.", "The least direct gap changes by +5 meV when squeezed and by −6 meV when stretched, so its dE/d ln V is −0.29 eV and its dE/dP is 2.7 meV per GPa.", "The integral of the spin density's size, which is 0.30 μB per atom, changes by −1.20% when squeezed and by +1.27% when stretched, so d ln m/d ln V is 0.62.", "Its elastic constants didn't settle whether the structure is mechanically stable, and these results are for it with its symmetry kept.", "A slope of under 1 eV in the volume is within the method's error, so even its sign is unsure.", "The remaining notes are on the crystal's structure and ground state.", "The crystal's relaxation began in space group R-3m with 20 atoms in the primitive cell, and didn't keep that symmetry.", "The magnetic order is undecided, since the lowest states are too close to rank with confidence.", "The gap depends on the order: in r²SCAN and on the same k-points, another state, with a net moment of 1.0 μB per formula unit, has a gap that is 0.07 eV narrower.", "Without a U, the gap in r²SCAN of a compound with moments on an open d shell can be several times too narrow.", "The ground state leaves out spin–orbit coupling, which is strong on Ru, and can change or remove the moments, and with them the order and any gap."]}, "run_times": {"this_property": ["r²SCAN relaxation in a fixed cell, 7 runs (40 atoms, 72 k-points, spin-polarised): from 2.3 min (4 steps) to 6.0 min (7 steps) on 16 vCPUs (Intel Xeon), summing to 25 min.", "r²SCAN single point with band energies, 3 runs (40 atoms, 72 k-points, bands at 27 k-points, spin-polarised): 2.5 to 3.2 min each on 16 vCPUs (Intel Xeon), summing to 8.6 min.", "Together these used 8.9 vCPU-hours."]}}